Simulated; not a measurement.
{"formula": "Hf4ZrMo", "space_group": "C2/m", "property": "optical response and colour of a metal", "method": {"name": "r²SCAN", "program": "dft", "known_error": "In our tests on 21 metals, its reflectance near 633 nm missed the measured one by 4 percentage points in the median, but by 19 to 28 in copper, TiN and AuAl₂, and in an earlier test by 38 in VN."}, "notes": ["The spectrum is that of independent particles, without local fields or spin–orbit coupling. The free electrons' damping isn't calculated, but taken as 0.1 eV. The transitions between bands are smeared by 0.1 eV, and their lifetimes, which would smooth peaks and dips, are left out.", "A reflectance is a flat surface's at normal incidence, and the colour is that of its mirror reflection in daylight. They and ε are means over polarisations. The film is free-standing and has that mean ε, and the sunlight is AM1.5G. The sphere is far smaller than the wavelength, and a value for a range is a mean over photon energy. The dip is the lowest clear local minimum from 390 to 750 nm, and its place is only rough.", "The lowest plasmon is taken as the first energy at which ε₁ rises through zero with an ε₂ under 2, or under 5 if that zero is sharp. The strongest peak of energy loss can lie far higher. Over 8 eV ε₁ often grazes zero, so the plasmon can be many eV wide, and another zero could have counted. Its energy hasn't been tested against measurement."], "structure": {"cell": {"a": 10.956, "b": 3.388, "c": 7.371, "beta": 110.93}, "sites": [["Hf", "4i", 0.3332, 0, 0.1943], ["Hf", "4i", 0.3557, 0, 0.6399], ["Zr", "2a", 0, 0, 0], ["Mo", "2c", 0, 0, 0.5]], "relaxed_in": "r²SCAN", "starting_structure": "a calculated one from the Alexandria database"}, "values": {"unscreened_plasma_energy_of_free_electrons_eV": 3.65, "least_unscreened_plasma_energy_over_polarisations_eV": 3.0, "polarisation_of_plasmon_and_onset": "in the direction in which the crystal conducts best", "lowest_plasmon_eV": 17.16, "interband_onset_eV": null, "reflectance_percent": {"450 nm": 47, "550 nm": 48, "633 nm": 50, "650 nm": 51}, "permittivity_at_633_nm": {"ε1": 0.54, "ε2": 16}, "dip_in_reflectance": {"wavelength_nm": 440, "reflectance_percent": 47}, "interband_ε2": {"0.5 eV": 94, "0.75 eV": 57, "1 eV": 39, "1.25 eV": 27, "1.5 eV": 20, "2 eV": 16, "3 eV": 16, "5 eV": 9.4}, "colour_CIELAB": {"L*": 75, "a*": 1, "b*": 1, "C*": 1}, "sunlight_absorbed_by_an_opaque_piece_percent": 42, "daylight_through_a_10_nm_film_percent": 27, "width_of_hyperbolic_range_eV": 0.0, "absorption_of_a_small_sphere_in_water_um2_per_um3": {"400 to 700 nm": 14, "700 to 1350 nm": 5.9}, "mean_interband_ε2_from_800_to_2500_nm": 42}, "ground_state": {"method": "r²SCAN", "program": "dft", "energy_above_hull_meV_per_atom": 66, "magnetic_order": "none"}, "notes_on_the_results": {"notes": ["The free electrons' plasma energy is 3.65 eV (4.5 along b, 3.3 at 46° from a and 3.0 at 25° from c). The plasmon is given for light polarised in the direction in which the crystal conducts best. That polarisation's ε₁ first rises through zero at 1.59 eV, but with an ε₂ of 17 that is too damped to count as a plasmon. The lowest zero that is sharp, or has little loss, is the plasmon at 17.16 eV.", "For light polarised in the direction in which the crystal conducts best, the ε₂ of the transitions between bands is already over 1 at 0.3 eV, the lowest energy that is looked at, so no onset is given. A clear window, in which it stays under 1 just above the plasmon, is looked for only where the plasmon lies under 5 eV.", "At 633 nm, by axis, ε is −0.54 + 16i along a, 0.54 + 15i perpendicular to the ab plane and 1.6 + 18i along b. Depending on the polarisation, the reflectance runs from 49 to 51%, a contrast of 2 points.", "The absorption of a small sphere of it in water has no strong, clear peak between 0.5 and 5 eV, but rises to 56 μm² per μm³ by 5 eV. The sphere's plasmon needs ε₁ near −3.5 and a small ε₂.", "From 1.60 eV to 1.99 eV, ε₁ is negative for one polarisation and positive for another, and that is the widest of several such stretches. But to count as hyperbolic it has to be larger in size than ε₂ in both, and no such range is 0.05 eV wide. Within that stretch it comes nearest at 1.72 eV, where ε is −5.1 + 19i perpendicular to the bc plane and 2.0 + 19i along b."]}, "run_times": {"this_property": ["r²SCAN single point with independent-particle optics (6 atoms, 480 k-points, 240-point k-mesh for the optics, 134 bands, k·p interpolation between the k-points): 2.0 min on 4 vCPUs (AMD EPYC)."]}}